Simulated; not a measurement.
{"formula": "Ti9Ga2Al", "space_group": "P4/mmm", "property": "electric field gradients and quadrupole couplings", "method": {"name": "r²SCAN", "program": "dft", "known_error": "In our tests on 74 crystals, none a known magnet or with a U, 83 quadrupole couplings lay typically 10% from the measured ones, but small ones can be far off, and in four salts with nearly degenerate d orbitals Fe's Mössbauer splittings were mostly 1.6 to 3 times too large."}, "notes": ["The gradients are for atoms at rest. Vzz is the tensor's principal value of largest size. A coupling is the size of eQVzz/h, for the isotope's tabulated quadrupole moment Q (Stone, IAEA, INDC(NDS)-0833, 2021). A site's number counts its element's sites in the structure's order.", "The gradients are those of the magnetic state, whose order, uneven filling of the orbitals or slight distortion can give a site a gradient or an asymmetry that the structure's symmetry forbids. Where it makes a site's atoms differ, the largest is given. An NQR line leaves out the hyperfine field of that order, which would split it."], "caution": "Some of these results are doubtful; see the notes after them.", "values": {"sites": {"Ti1": {"Vzz_1e21_V_per_m2": -2.23, "asymmetry": 0.0, "isotope": "49Ti", "quadrupole_coupling_size_MHz": 13.3, "highest_NQR_line_MHz": 2.86}, "Ti2": {"Vzz_1e21_V_per_m2": -3.18, "asymmetry": 0.11, "isotope": "49Ti", "quadrupole_coupling_size_MHz": 19.0, "highest_NQR_line_MHz": 4.07}, "Ti3": {"Vzz_1e21_V_per_m2": -2.96, "asymmetry": 0.0, "isotope": "49Ti", "quadrupole_coupling_size_MHz": 17.7, "highest_NQR_line_MHz": 3.79}, "Ti4": {"Vzz_1e21_V_per_m2": -2.46, "asymmetry": 0.23, "isotope": "49Ti", "quadrupole_coupling_size_MHz": 14.7, "highest_NQR_line_MHz": 3.13}, "Ga": {"Vzz_1e21_V_per_m2": -0.22, "asymmetry": 0.0, "isotope": "69Ga", "quadrupole_coupling_size_MHz": 0.901, "highest_NQR_line_MHz": 0.451}, "Al": {"Vzz_1e21_V_per_m2": -0.27, "asymmetry": 0.0, "Vzz_axis": "along c", "isotope": "27Al", "quadrupole_coupling_size_MHz": 0.96, "highest_NQR_line_MHz": 0.288}}}, "structure": {"cell": {"a": 4.036, "c": 12.014}, "sites": [["Ti", "1a", 0, 0, 0], ["Ti", "2e", 0, 0.5, 0.5], ["Ti", "2g", 0, 0, 0.3352], ["Ti", "4i", 0, 0.5, 0.1681], ["Ga", "2h", 0.5, 0.5, 0.3341], ["Al", "1c", 0.5, 0.5, 0]], "relaxed_in": "r²SCAN", "starting_structure": "a calculated one from the Alexandria database"}, "ground_state": {"method": "r²SCAN", "program": "dft", "energy_above_hull_meV_per_atom": 17, "magnetic_order": "antiferromagnetic"}, "notes_on_the_results": {"notes": ["By Löwdin's projections, Al's p orbital along the axis of Vzz holds 0.94 electrons, and the two across it 0.92 each on average. These counts move charge from anions to cations, so they compare only between sites with like neighbours, and to about 0.03 electron. In our tests an imbalance of under 0.2 electron followed the gradient poorly.", "At Ti1, Ti2, Ti3, Ti4 and Ga, a coarser mesh of k-points may change the gradient by up to a quarter, or by 0.04 × 10²¹ V/m² where it is small.", "The remaining notes are on the crystal's structure and ground state.", "DFT often gives a metal weak moments that the real one lacks, so this one's may not be real."]}, "run_times": {"this_property": ["r²SCAN single point with electric field gradients, 2 runs (24 atoms, spin-polarised): 58 s (242 k-points) and 77 s (484 k-points) on 16 vCPUs (AMD EPYC).", "r²SCAN single point (24 atoms, 242 k-points, spin-polarised): 76 s on 16 vCPUs (AMD EPYC).", "Together these used 56 vCPU-minutes."]}}